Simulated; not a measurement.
{"formula": "La2SiO5", "space_group": "C2/c", "property": "phonon spectrum", "method": {"name": "harmonic phonons by finite displacements in r²SCAN", "program": "The DFT code for the forces and phonopy 4.13 for the interpolation, with our own scripts for the force constants and sums", "known_error": "In our tests of r²SCAN on insulators without moments, the highest optical frequency at Γ, without any longitudinal shift, was typically 1.3% from the measured one (91 crystals) and the entropy at 298 K 1.2% (62), with nine in ten within about 6 and 4%, but one soft polar mode was 30% too low."}, "notes": ["The force constants are from frozen waves at 6 distinct wavevectors, on a superlattice that is at least 16 Å across.", "The LO–TO splitting is from Born charges and ε∞ found by perturbation theory with r²SCAN.", "The optical frequencies at Γ are without the shift of the longitudinal modes.", "The sums over the modes are given whether or not the crystal survives to each temperature, and leave out anharmonicity and thermal expansion.", "An instability between the calculated wavevectors could be missed, as could a weak one to a uniform strain.", "The Debye temperature is that of a Debye spectrum with the same mean frequency, and can lie far from the usual one, which rests on the sound waves.", "The dispersion's lines are in the reciprocal axes of the conventional cell, and run from Γ up to the wave that doubles the primitive cell. A point with * is interpolated, which is least sure for the lowest branches, and can make a real mode imaginary. At ζ = 0 the longitudinal modes have their shift for that direction. Only the lowest and the highest modes are listed, and … stands for the rest.", "Wavevectors q are in the reciprocal axes of the conventional cell.", "The remaining notes are on the crystal's structure and ground state.", "The gap in r²SCAN is typically 20 to 30% too narrow, by our tests."], "caution": "The crystal's structure or ground state is in some doubt; see the notes after the results.", "structure": {"cell": {"a": 11.433, "b": 11.853, "c": 11.655, "beta": 98.8}, "sites": [["La", "8f", 0.0253, 0.1383, 0.4294], ["La", "8f", 0.1411, 0.3571, 0.9302], ["La", "8f", 0.1915, 0.3327, 0.2575], ["Si", "4e", 0, 0.8725, 0.25], ["Si", "8f", 0.1683, 0.4023, 0.5595], ["O", "4e", 0, 0.248, 0.25], ["O", "8f", 0.0217, 0.0514, 0.637], ["O", "8f", 0.0595, 0.3123, 0.5389], ["O", "8f", 0.1155, 0.2077, 0.7898], ["O", "8f", 0.1293, 0.4818, 0.1197], ["O", "8f", 0.1659, 0.22, 0.0767], ["O", "8f", 0.2047, 0.4439, 0.4344], ["O", "8f", 0.2159, 0.1567, 0.3661]], "relaxed_in": "r²SCAN", "starting_structure": "a calculated one from the Materials Project"}, "values": {"has_imaginary_modes": false, "highest_frequency_cm-1": 1000, "optical_frequencies_at_gamma_cm-1": [47, 58, 58, 67, 72, 73, 77, 81, 89, 89, 90, 92, 94, 97, 98, 101, 108, 109, 109, 113, 114, 114, 119, 126, 128, 128, 129, 131, 134, 134, 138, 138, 139, 143, 151, 153, 161, 163, 169, 172, 177, 181, 182, 184, 190, 190, 191, 193, 194, 211, 212, 212, 214, 216, 220, 224, 224, 242, 245, 250, 253, 253, 259, 262, 263, 267, 275, 276, 284, 286, 286, 292, 302, 314, 323, 332, 336, 339, 341, 342, 349, 349, 356, 361, 368, 372, 388, 391, 399, 402, 408, 429, 432, 438, 441, 457, 459, 468, 476, 478, 483, 485, 491, 492, 492, 502, 502, 504, 510, 520, 528, 533, 545, 546, 558, 561, 567, 826, 828, 829, 836, 839, 844, 849, 860, 863, 865, 873, 878, 884, 891, 892, 896, 908, 911, 920, 923, 924, 936, 942, 946], "highest_longitudinal_frequency_at_gamma_cm-1": 1000, "frequencies_at_zone_boundary_cm-1": {"q = (1, 0, 0)": [31, 45, 46, 51, 59, 63, 69, 72, 74, 75, 78, 78, 80, 89, 89, 91, 92, 95, 101, 101, 102, 104, 105, 108, 111, 119, 122, 125, 126, 133, 134, 137, 138, 140, 145, 150, 152, 158, 163, 166, 167, 168, 172, 173, 175, 177, 180, 182, 192, 193, 196, 199, 203, 204, 209, 211, 215, 219, 223, 223, 244, 248, 253, 253, 254, 257, 258, 260, 261, 278, 281, 285, 293, 293, 300, 302, 323, 323, 324, 331, 340, 341, 343, 348, 350, 360, 361, 369, 383, 388, 396, 402, 407, 422, 426, 439, 442, 445, 464, 466, 469, 470, 474, 476, 480, 483, 484, 491, 515, 517, 518, 518, 532, 537, 538, 539, 556, 560, 560, 573, 828, 828, 831, 837, 838, 841, 847, 856, 860, 866, 873, 876, 879, 887, 889, 903, 910, 912, 914, 923, 942, 949, 968, 969], "q = (0, 0, 1/2)": [34, 34, 46, 46, 62, 62, 64, 64, 71, 71, 74, 74, 85, 85, 90, 90, 100, 100, 106, 106, 112, 112, 119, 119, 121, 121, 123, 123, 126, 126, 134, 134, 138, 138, 143, 143, 149, 149, 154, 154, 169, 169, 175, 175, 184, 184, 186, 186, 189, 189, 206, 206, 210, 210, 214, 214, 217, 217, 220, 220, 247, 247, 252, 252, 258, 258, 264, 264, 268, 268, 284, 284, 289, 289, 316, 316, 331, 331, 335, 335, 339, 339, 344, 344, 354, 354, 363, 363, 386, 386, 397, 397, 403, 403, 433, 433, 448, 448, 458, 458, 475, 475, 484, 484, 485, 485, 494, 494, 503, 503, 506, 506, 528, 528, 538, 538, 554, 554, 564, 564, 829, 829, 834, 834, 844, 844, 860, 860, 867, 867, 882, 882, 888, 888, 900, 900, 913, 913, 916, 916, 937, 937, 951, 951], "q = (1, 0, 1/2)": [38, 38, 42, 42, 60, 60, 66, 66, 75, 75, 82, 82, 85, 85, 91, 91, 97, 97, 100, 100, 104, 104, 108, 108, 114, 114, 123, 123, 127, 127, 135, 135, 142, 142, 147, 147, 153, 153, 158, 158, 172, 172, 176, 176, 182, 182, 186, 186, 192, 192, 195, 195, 204, 204, 207, 207, 215, 215, 220, 220, 247, 247, 253, 253, 255, 255, 260, 260, 269, 269, 287, 287, 293, 293, 301, 301, 310, 310, 334, 334, 340, 340, 350, 350, 358, 358, 359, 359, 390, 390, 392, 392, 424, 424, 427, 427, 444, 444, 466, 466, 470, 470, 477, 477, 480, 480, 488, 488, 514, 514, 519, 519, 529, 529, 545, 545, 558, 558, 565, 565, 828, 828, 835, 835, 838, 838, 855, 855, 866, 866, 870, 870, 882, 882, 893, 893, 913, 913, 927, 927, 934, 934, 972, 972], "q = (1/2, 1/2, 1/2)": [43, 47, 50, 52, 59, 59, 64, 70, 72, 73, 78, 80, 84, 91, 91, 94, 94, 97, 103, 106, 107, 110, 111, 116, 117, 118, 120, 124, 124, 131, 133, 134, 136, 145, 146, 149, 154, 155, 157, 164, 164, 168, 173, 174, 175, 181, 183, 187, 188, 192, 193, 202, 203, 203, 205, 206, 210, 216, 221, 228, 242, 251, 253, 253, 260, 262, 266, 267, 270, 273, 275, 283, 285, 291, 301, 303, 320, 323, 330, 332, 339, 343, 346, 348, 356, 358, 368, 379, 384, 386, 399, 404, 412, 416, 422, 425, 434, 436, 455, 468, 472, 473, 479, 480, 490, 491, 491, 492, 502, 510, 516, 523, 529, 537, 537, 547, 552, 561, 561, 564, 828, 828, 835, 835, 839, 843, 857, 862, 864, 866, 867, 871, 883, 888, 893, 893, 905, 911, 916, 929, 932, 946, 951, 991], "q = (1/2, 1/2, 0)": [44, 49, 52, 54, 57, 58, 66, 69, 70, 76, 76, 78, 85, 88, 90, 92, 98, 98, 102, 105, 107, 110, 112, 114, 116, 119, 120, 126, 128, 130, 132, 134, 141, 141, 148, 148, 155, 156, 159, 161, 163, 165, 168, 169, 174, 180, 182, 184, 184, 193, 197, 201, 202, 207, 208, 209, 214, 215, 216, 223, 243, 247, 251, 257, 258, 261, 261, 268, 271, 275, 280, 282, 290, 293, 306, 313, 320, 322, 327, 330, 335, 340, 346, 346, 354, 365, 370, 373, 380, 381, 399, 400, 413, 419, 422, 427, 435, 443, 450, 466, 472, 474, 480, 482, 488, 491, 491, 494, 502, 508, 517, 521, 526, 535, 541, 550, 553, 558, 564, 564, 827, 830, 833, 833, 841, 843, 849, 861, 862, 868, 870, 877, 883, 888, 891, 895, 903, 912, 913, 928, 930, 942, 972, 983]}, "dispersion_cm-1": {"(ζ, 0, 0)": {"ζ = 0": [0, 0, 0, 47, 58, 58, 68, 72, 73, 77, 81, 89, 89, 90, 93, 94, 97, "…", 924, 931, 942, 946, 995], "ζ = 1/2*": [26, 35, 50, 55, 63, 63, 65, 70, 74, 77, 82, 84, 84, 87, 89, "…", 923, 936, 936, 967, 985], "ζ = 1": [31, 45, 46, 51, 59, 63, 69, 72, 74, 75, 78, 78, 80, 89, 89, "…", 923, 942, 949, 968, 969]}, "(0, ζ, 0)": {"ζ = 0": [0, 0, 0, 47, 58, 58, 67, 72, 73, 78, 81, 89, 90, 91, 92, 95, 97, "…", 924, 936, 939, 946, 978], "ζ = 1/2*": [23, 40, 50, 51, 61, 61, 64, 66, 72, 73, 78, 78, 79, 83, 84, "…", 931, 937, 950, 958, 975], "ζ = 1": [31, 45, 46, 51, 59, 63, 69, 72, 74, 75, 78, 78, 80, 89, 89, "…", 923, 942, 949, 968, 969]}, "(0, 0, ζ)": {"ζ = 0": [0, 0, 0, 47, 58, 58, 67, 72, 73, 77, 83, 89, 89, 90, 93, 94, 97, "…", 924, 929, 942, 946, 955], "ζ = 1/4*": [18, 24, 35, 47, 53, 64, 64, 69, 70, 76, 82, 83, 85, 88, 88, "…", 920, 933, 940, 948, 954], "ζ = 1/2": [34, 34, 47, 47, 62, 62, 64, 64, 71, 71, 75, 75, 85, 85, 90, 90, 100, 100, 106, 106, 112, 112, 119, 119, 121, 121, 123, 123, 126, 126, "…", 900, 900, 913, 913, 916, 916, 937, 937, 951, 951]}}, "density_of_states": {"bin_width_cm-1": 50, "percent_of_modes": [2, 10, 13, 11, 7, 9, 7, 5, 5, 7, 6, 3, 0, 0, 0, 0, 4, 7, 4, 1]}, "mean_frequency_cm-1": 369, "mean_frequency_by_element_cm-1": {"La": 136, "Si": 577, "O": 420}, "debye_temperature_of_the_mean_frequency_K": 707, "widest_gap_cm-1": 249, "branch_groups": [{"branches": 120, "range_cm-1": [0, 577], "kinetic_energy_percent": {"O": 62, "La": 30}}, {"branches": 24, "range_cm-1": [826, 1000], "kinetic_energy_percent": {"O": 67, "Si": 32}}], "zero_point_energy_meV_per_atom": 68.5, "vibrational_free_energy_meV_per_atom": {"50 K": 68, "100 K": 66, "200 K": 55, "298 K": 36, "600 K": -58, "1000 K": -237}, "vibrational_entropy_J_per_K_mol_atoms": {"50 K": 2.1, "100 K": 6.6, "200 K": 15.1, "298 K": 22.0, "600 K": 36.7, "1000 K": 48.7}, "isochoric_heat_capacity_J_per_K_mol_atoms": {"50 K": 4.1, "100 K": 9.2, "200 K": 15.4, "298 K": 18.8, "600 K": 22.8, "1000 K": 24.1}, "isochoric_specific_heat_at_298_K_J_per_g_K": 0.389, "mean_on_site_force_constant_N_per_m": {"La": 202, "Si": 705, "O": 226}, "rms_displacement_along_one_axis_at_298_K_Å": {"La": 0.087, "Si": 0.081, "O": 0.113}, "rms_displacement_along_one_axis_at_0_K_Å": {"La": 0.035, "Si": 0.043, "O": 0.063}, "rms_displacement_by_axis_at_298_K_Å": {"La": {"a": 0.092, "b": 0.085, "c": 0.082}, "Si": {"a": 0.08, "b": 0.082, "c": 0.082}, "O": {"a": 0.115, "b": 0.111, "c": 0.111}}}, "ground_state": {"method": "r²SCAN", "program": "dft", "energy_above_hull_meV_per_atom": 76, "magnetic_order": "none"}, "notes_on_the_results": {"notes": ["The zone's boundary is listed only where a wave doubles the cell. The softest mode there has 84% of its kinetic energy on La and 13% on O, and moves the atoms mostly along a.", "The remaining notes are on the crystal's structure and ground state.", "The crystal lies 76 meV per atom above another structure of this formula, one from the Materials Project in space group P2_1/c."]}, "run_times": {"this_property": ["r²SCAN single point, 328 runs: from 14 s (48 atoms, 16 k-points) to 88 s (96 atoms, 8 k-points) on 16 vCPUs, summing to 3.4 h.", "r²SCAN DFPT permittivity and Born charges with their ground state (48 atoms, 16 k-points, further k-points of its own for the field's response): 40 s on 16 vCPUs (AMD EPYC).", "phonopy, phonon spectrum and thermal properties from given force constants (48 atoms): 15 s on 4 vCPUs (AMD EPYC).", "phonopy, phonon density of states from given force constants (48 atoms): 5 s on 4 vCPUs (AMD EPYC).", "phonopy, phonon dispersion from given force constants (48 atoms): 3 s on 4 vCPUs (AMD EPYC).", "Together these used 54 vCPU-hours."]}}